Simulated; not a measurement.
{"formula": "Cs2AgInCl6", "space_group": "Fm-3m", "property": "relaxed structure and ground state", "method": {"name": "vdW-DF2", "program": "VASP 6.6.1", "in_general": "The crystal is relaxed with density functional theory in VASP, a plane-wave PAW code, using vdW-DF2, a nonlocal van der Waals functional, with spin. DFT starts from a learned potential's guess (PET-MAD or PET-OMat) where that lies near the starting structure, and from the starting structure too where the guess goes far. A few collinear magnetic orders are tried wherever a moment survives, and the relaxation keeps the starting symmetry unless such an order lowers it. All this is at 0 K, for perfectly ordered crystals, without zero-point energy, spin–orbit coupling or a Hubbard U. VASP gives the energies, forces and stresses, and our own optimiser moves the atoms and the cell, with the stress corrected for the finite cutoff."}, "structure": {"cell": {"a": 10.816}, "sites": [["Cs", "8c", 0.25, 0.25, 0.25], ["Ag", "4a", 0, 0, 0], ["In", "4b", 0.5, 0.5, 0.5], ["Cl", "24e", 0.2588, 0, 0]], "relaxed_in": "vdW-DF2", "starting_structure": "a measured one from the Crystallography Open Database", "before_relaxation": {"space_group": "Fm-3m", "cell": {"a": 10.469}, "sites": [["Cs", "8c", 0.25, 0.25, 0.25], ["Ag", "4a", 0, 0, 0], ["In", "4b", 0.5, 0.5, 0.5], ["Cl", "24e", 0.2602, 0, 0]]}}, "values": {"volume_Å3_per_atom": 31.64, "density_g_per_cm3": 3.68, "formation_energy_eV_per_atom": -1.649, "band_gap_eV": 0.91, "least_direct_gap_eV": 0.91, "magnetic_order": "none"}, "measured": ["Measured at 213 K: a = 10.469 Å (Tran et al., Materials Horizons, 2017; COD 1546186). The relaxed volume is 10.3% larger. In the measured cell, the relaxed fractional coordinates put every atom within 0.02 Å of its measured place."], "notes_on_the_results": {"notes": ["Relaxed Cs₂AgInCl₆: space group Fm-3m, 10 atoms in the primitive cell, 31.64 Å³ per atom, 3.68 g/cm³", "Neighbours: Cs has 12 Cl at 3.83 Å [CsCl₁₂ cuboctahedron]. Ag has 6 Cl at 2.80 Å [AgCl₆ octahedron]. In has 6 Cl at 2.61 Å [InCl₆ octahedron]. Cl has 1 In at 2.61 Å, 1 Ag at 2.80 Å (In–Cl–Ag 180°) and 4 Cs at 3.83 Å.", "Formation energy: −1.649 eV per atom, from bcc Cs (space group Im-3m), fcc Ag (space group Fm-3m), tetragonal In (space group I4/mmm) and Cl₂ molecules.", "Magnetism: no moments survive from a start with parallel spins.", "Band gap (vdW-DF2): 0.91 eV, direct, at Γ."]}, "run_times": {"this_calculation": ["VASP, vdW-DF2 single point, 2 runs (10 atoms): 38 s (4×4×4 k-mesh) and 40 s (16 k-points, spin-polarised, light settings) on 16 vCPUs (AMD EPYC).", "The learned potential PET-OMat, finite-difference Hessian to precondition DFT's relaxation (10 atoms): 12 s on 4 vCPUs (Intel Xeon).", "VASP, vdW-DF2 relaxation (10 atoms, 3×3×3 k-mesh, 3 steps): 1.9 min on 16 vCPUs (Intel Xeon).", "VASP, vdW-DF2 single point with band energies (10 atoms, 4×4×4 k-mesh, bands at 34 k-points): 83 s on 16 vCPUs (AMD EPYC).", "Together these used 75 vCPU-minutes."]}}